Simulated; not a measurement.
{"formula": "MoICl3", "space_group": "Cc", "property": "plasma frequency and Fermi velocity", "method": {"name": "r²SCAN+U+rVV10 (U = 2.7 eV on Mo)", "program": "The DFT code and BoltzTraP2 26.3.1", "known_error": "In our tests on 28 metals, its plasma frequencies missed the measured ones by 13% in the median and were mostly too high, most of all in the magnets Fe and FeSn, at 1.7 and 2.6 times the measured."}, "notes": ["BoltzTraP2 interpolated the bands from 632 irreducible k-points. The sums over the Fermi surface are at 300 K, without spin–orbit coupling. The plasma frequency is Drude's, unscreened. All electrons are taken to have one mean free path λ, which isn't calculated. Correlations that make electrons heavier are left out.", "These figures depend on the U, and this method can leave a real Mott insulator metallic.", "These are the figures of the magnetic order that is given, and can change much with that order.", "The remaining notes are on the crystal's structure and ground state.", "r²SCAN+U+rVV10 can choose the wrong magnetic order, or give one to a crystal that really has none."], "caution": "Some of these results are doubtful; see the notes after them.", "values": {"plasma_frequency_eV": 0.45, "rms_fermi_velocity_1e5_m_per_s": 1.37, "resistivity_times_mean_free_path_1e-16_ohm_m2": 349, "lowest_plasma_frequency_eV": 0.37, "highest_plasma_frequency_eV": 0.52, "resistivity_times_mean_free_path_along_best_axis_1e-16_ohm_m2": 278, "resistivity_times_mean_free_path_along_worst_axis_1e-16_ohm_m2": 458, "spin_polarisation_of_current_percent": 100}, "structure": {"cell": {"a": 7.277, "b": 14.978, "c": 6.183, "beta": 126.46}, "sites": [["Mo", "4a", 0, 0.0679, 0], ["I", "4a", 0.2349, 0.3062, 0.5073], ["Cl", "4a", 0.2354, 0.0528, 0.4963], ["Cl", "4a", 0.2494, 0.1778, 0.0417], ["Cl", "4a", 0.268, 0.4438, 0.0078]], "relaxed_in": "r²SCAN+U+rVV10 (U = 2.7 eV on Mo)", "starting_structure": "a calculated one from the Alexandria database"}, "ground_state": {"method": "r²SCAN+U+rVV10", "program": "dft", "energy_above_hull_meV_per_atom": 172, "magnetic_order": "ferromagnetic"}, "notes_on_the_results": {"notes": ["The plasma frequency is 0.52 eV at 6° from c, 0.45 at 6° from the normal to the bc plane and 0.37 along b, with a root mean square of 0.45.", "The resistivity times λ is 278 × 10⁻¹⁶ Ω m² at 9° from c, 355 at 9° from the normal to the bc plane and 458 along b, with a harmonic mean of 349.", "The mean plasma frequency is 0.45 eV for the majority spin and 0.00 eV for the minority spin, which add in squares. In these sums the two spins have 0.11 and 0.00 states per eV and atom. With one relaxation time, the current's spin polarisation is 100%, in favour of the majority spin.", "In this method it has few carriers, whose number rests on a slight overlap of the bands, so these figures are only rough.", "The remaining notes are on the crystal's structure and ground state.", "A U works against bonds between atoms of Mo or W, and favours moments in their place. In this crystal, atoms of Mo or W have moments, and their polyhedra share edges or faces. Not all such neighbours really bond. But if these do, their moments, their couplings and the gap may be false, and a form with shorter bonds may be more stable.", "The crystal comes out as a metal with its U, which suits insulators: a U favours moments, and an order of charges or orbitals that would open a gap can be missed."]}, "run_times": {"this_property": ["r²SCAN+U+rVV10 single point with band energies, 5 runs (10 atoms, 384 k-points, spin-polarised): from 61 s (bands at 103 k-points) to 2.1 min (bands at 320 k-points) on 16 vCPUs (Intel Xeon), summing to 7.7 min.", "BoltzTraP2, band interpolation and Boltzmann transport, 3 runs (10 atoms): from 2 s (5 bands, 103 irreducible k-points) to 4 s (6 bands, 632 irreducible k-points) on 4 vCPUs (AMD EPYC), summing to 9 s.", "Together these used 2.0 vCPU-hours."]}}